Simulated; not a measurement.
{"formula": "ScSb3Te6", "space_group": "R-3m", "property": "self-trapping of a carrier as a small polaron", "of": {"carrier": "electron"}, "method": {"name": "r²SCAN+rVV10 supercell at one k-point, searched from several distortions in PBEsol, with the carrier's self-interaction avoided by taking its energy from an orbital of the distorted, neutral cell and its forces from a run with a twentieth of it", "program": "VASP 6.6.1, with our DFT code for the permittivities", "known_error": "In 34 cases in oxides and halides, of which only three were free holes, it agreed with measurement on whether a carrier traps itself."}, "notes": ["A starting distortion around a single atom was calculated for Sc and Sb, and for no other element.", "Only a few of the crystal's bonds and sites were distorted, so a trap elsewhere isn't ruled out.", "The values leave out spin–orbit coupling.", "The remaining notes are on the crystal's structure and ground state.", "Without spin–orbit coupling, a narrow gap in r²SCAN+rVV10 of a compound of Sb, Te, Hg or Tl can be too wide as well as too narrow."], "structure": {"cell": {"a": 8.486, "c": 31.159}, "sites": [["Sc", "6c", 0, 0, 0.3897], ["Sb", "18h", 0.166, 0.834, 0.9348], ["Te", "3a", 0, 0, 0], ["Te", "6c", 0, 0, 0.2133], ["Te", "9e", 0.5, 0, 0], ["Te", "18h", 0.1575, 0.8425, 0.5524]], "relaxed_in": "r²SCAN+rVV10", "starting_structure": "an ordered model of a disordered alloy, made by putting other elements into a structure from the Materials Project or the Crystallography Open Database and relaxing it with the learned potential PET-OMat"}, "values": {"trapping_energy_eV": 0.0}, "ground_state": {"method": "r²SCAN+rVV10", "program": "our DFT code", "energy_above_hull_meV_per_atom": 8, "magnetic_order": "none"}, "notes_on_the_results": {"notes": ["The supercell has 60 atoms, and its images lie 11.5 Å apart. In that cell, at one mean-value k-point, away from Γ, VASP relaxed four starting distortions with PBEsol, in which none bound the electron, and then the likeliest of them with r²SCAN+rVV10. In r²SCAN+rVV10, at that k-point, the undistorted cell's lowest empty orbital is 56% on Sc, 28% on Sb and 16% on Te, counting only what lies within spheres about the atoms, which would miss much of it if it is s-like.", "No self-trapped electron was found. From the likeliest starting structure it spread too far to count as localised in both functionals, even when the forces that it exerts on the atoms were artificially increased. So the trapping energy is given as 0. A large polaron, wider than the cell, isn't ruled out."]}, "run_times": {"this_property": ["Our DFT code, r²SCAN single point (20 atoms, 16 k-points): 10 s on 4 vCPUs (AMD EPYC).", "Our DFT code, r²SCAN single point (20 atoms, 108 k-points): 12 s on 16 vCPUs (AMD EPYC).", "Our DFT code, r²SCAN single point with band energies, 2 runs (20 atoms, 49 k-points): 12 s (bands at 19 k-points) and 15 s (bands at 39 k-points) on 16 vCPUs (AMD EPYC).", "Our DFT code, r²SCAN DFPT Γ-point phonons, permittivity and Born charges with their ground state (20 atoms, 49 k-points, 196-point k-mesh for the density and further k-points of its own for the field's response): 9.3 min on 16 vCPUs (AMD EPYC)."]}}